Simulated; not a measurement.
{"formula": "Ge", "space_group": "P6_3/mmc", "property": "lattice thermal conductivity", "of": {"temperature_K": 300}, "method": {"name": "the phonons' Boltzmann equation with three-phonon, four-phonon and isotope scattering but none by electrons, and wave-like tunnelling between branches, on forces from r²SCAN", "program": "The DFT code, phono3py 4.13 and FourPhonon 1.3, with our own scripts for the force constants", "known_error": "In our test of r²SCAN near 300 K on 44 crystals that are bonded in three dimensions, it lay typically 13% above single crystals' measured values and 50% above polycrystals', and one in ten was off by a factor of 2. None of those was a metal or a magnet, or held hydrogen."}, "notes": ["The conductivity is a mean over directions, for the perfect lattice as it is at 0 K, whether or not that survives to this temperature.", "The force constants were fitted to the forces in 84 randomly displaced supercells.", "In r²SCAN the crystal has no gap, or one of under 0.1 eV. Heat that electrons carry, which is most of a good metal's, is left out, and so is their scattering of phonons. In our test, InAs, InSb and black phosphorus, whose calculated gaps are under 0.1 eV, came within 13% of their measured conductivities. Cu, TiC and θ-TaN came within 15% of the lattice's part in published calculations that have that scattering, but W was 4 times as high. Al was about 2 to 3.5 times as high as published even without it. TiN, HfN, TaC and NbC, which were checked for their high values, were 4 to 9 times as high as published lattice parts.", "The strongest bonds set the cubic forces' share, which says little of a loosely held atom.", "The carriers' medians are weighted by the heat that each mode carries, and that of the free path needn't be the product of the other two. These medians follow whichever modes still carry the heat, so more scattering can raise them.", "Branches are counted from the lowest at each wavevector.", "The phonons' mesh has 3,971 wavevectors, and a listed mode's share of the heat is that of all its equivalent wavevectors together. The modes nearest Γ also stand for the longer waves that the mesh misses, so their shares, and those of the lowest frequencies, depend on the mesh.", "The grains' walls are taken to scatter every phonon.", "The heat capacity and the diffusivity too are the vibrations' alone.", "The supercells' electrons are smeared by 0.2 eV, which weakens any anomaly that comes from the Fermi surface.", "Wavevectors q are in the reciprocal axes of the conventional cell."], "caution": "The crystal's structure or ground state is in some doubt; see the notes after the results.", "structure": {"cell": {"a": 3.996, "c": 6.603}, "sites": [["Ge", "4f", "1/3", "2/3", 0.063]], "relaxed_in": "r²SCAN", "starting_structure": "a calculated one from the Materials Project"}, "values": {"conductivity_W_per_m_K": 50, "conductivity_by_axis_W_per_m_K": {"a": 52, "b": 52, "c": 45}, "isotopically_pure_conductivity_W_per_m_K": 57, "conductivity_in_100_nm_grains_W_per_m_K": 18, "lattice_thermal_diffusivity_mm2_per_s": 30, "isochoric_heat_capacity_MJ_per_m3_K": 1.68, "heat_carriers": {"median_free_path_nm": 210, "median_speed_km_per_s": 2.8, "median_lifetime_ps": 82, "percent_of_heat_capacity_that_carries_half_the_heat": 1.8}, "frequency_below_which_heat_is_carried_cm-1": {"50%": 59, "90%": 140}, "percent_of_heat_by_frequency_cm-1": {"0 to 20": 7, "20 to 40": 26, "40 to 60": 18, "60 to 80": 14, "80 to 100": 13, "100 to 120": 7, "120 to 140": 5, "140 to 160": 3, "160 to 180": 2, "180 to 200": 1, "over 200": 5}, "percent_of_heat_by_branch": {"1": 26, "2": 24, "3": 22, "4": 9, "5": 13, "6": 2, "7 to 12": 4}, "modes_that_carry_the_most_heat": [{"branch": 3, "at": "q = (1/19, 0, 1/11)", "equivalent_wavevectors": 12, "frequency_cm-1": 34, "speed_km_per_s": 5.0, "lifetime_ps": 440, "percent_of_heat": 4.6}, {"branch": 3, "at": "q = (1/19, 0, 0)", "equivalent_wavevectors": 6, "frequency_cm-1": 27, "speed_km_per_s": 5.2, "lifetime_ps": 590, "percent_of_heat": 4.1}, {"branch": 1, "at": "q = (1/19, 0, 1/11)", "equivalent_wavevectors": 12, "frequency_cm-1": 20, "speed_km_per_s": 2.9, "lifetime_ps": 900, "percent_of_heat": 3.2}, {"branch": 2, "at": "q = (1/19, 0, 0)", "equivalent_wavevectors": 6, "frequency_cm-1": 16, "speed_km_per_s": 3.0, "lifetime_ps": 1200, "percent_of_heat": 2.7}, {"branch": 1, "at": "q = (1/19, 0, 0)", "equivalent_wavevectors": 6, "frequency_cm-1": 14, "speed_km_per_s": 2.7, "lifetime_ps": 1200, "percent_of_heat": 2.2}, {"branch": 2, "at": "q = (1/19, 0, 1/11)", "equivalent_wavevectors": 12, "frequency_cm-1": 23, "speed_km_per_s": 3.3, "lifetime_ps": 450, "percent_of_heat": 2.1}, {"branch": 3, "at": "q = (1/19, 1/19, 1/11)", "equivalent_wavevectors": 12, "frequency_cm-1": 50, "speed_km_per_s": 4.9, "lifetime_ps": 180, "percent_of_heat": 1.5}, {"branch": 3, "at": "q = (0, 0, 1/11)", "equivalent_wavevectors": 2, "frequency_cm-1": 26, "speed_km_per_s": 5.6, "lifetime_ps": 450, "percent_of_heat": 1.1}], "heat_capacity_weighted_anharmonic_linewidth_percent_of_frequency": 0.44, "cubic_forces_at_classical_thermal_displacements_percent_of_harmonic": 15, "four_phonon_percent_of_heat_carrying_phonons_scattering": 8, "tunnelling_percent_of_conductivity": 0}, "measured": ["Measured on Ge (phase not stated): thermal conductivity 60 W/(m K) (300 K, n-type, resistivity 1.89e-6 ohm m).", "Measured on Ge (Fd-3m): thermal conductivity 59 W/(m K) (300 K).", "Measured on Ge (cubic, Fd-3m): thermal conductivity 0.59 W/(cm K).", "Measured on Ge (diamond, Fd-3m): thermal conductivity 60.2 W/(m K) (300 K).", "Measured on Ge (diamond, Fd-3m): thermal conductivity 60 W/(m K) (300 K).", "Measured on Ge (diamond, Fd-3m): thermal conductivity 59.9 W/(m K) (300 K).", "Measured on Ge (diamond, Fd-3m): thermal conductivity 58.6 W/(m K)."], "ground_state": {"method": "r²SCAN", "program": "dft", "energy_above_hull_meV_per_atom": 16, "magnetic_order": "none"}, "notes_on_the_results": {"notes": ["The conductivity would be 9% higher without four-phonon scattering, and 3% lower in the relaxation-time approximation.", "Our own correction for the longest sound waves, which phono3py's mesh samples poorly, gives 9% of the conductivity.", "A separate calculation of its harmonic spectrum, by frozen waves, found no imaginary mode at its own wavevectors.", "The remaining notes are on the crystal's structure and ground state.", "Another structure of this formula, a measured one (COD 9011999) in space group Fd-3m, lies 15 meV per atom below the crystal.", "In r²SCAN, a gap as narrow as this crystal's is often half the real one, or less."]}, "run_times": {"this_property": ["Drawing of randomly displaced supercells: 1 s on 4 vCPUs (AMD EPYC).", "r²SCAN single point, 82 runs: from 8 s (20 atoms, 48 k-points) to 38 s (32 atoms, 80 k-points) on 16 vCPUs (AMD EPYC), summing to 21 min.", "r²SCAN single point, 6 runs (16 atoms, 48 k-points): 19 to 23 s each on 4 vCPUs, summing to 2.2 min.", "phono3py and FourPhonon, phonon Boltzmann transport with three-phonon scattering and randomly sampled four-phonon processes, after a fit of force constants to given forces (4 atoms, 3,971 three-phonon q-points): 5.0 min on 16 vCPUs (AMD EPYC).", "Together these used 7.0 vCPU-hours."]}}